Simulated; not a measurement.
{"formula": "MnTiF6", "space_group": "Fm-3m", "property": "relaxed structure and formation energy", "method": {"name": "r²SCAN+U (U = 1.7 eV on Mn and 1.4 eV on Ti)", "program": "dft", "known_error": "On oxides and halides with a U in our tests, it missed measured formation enthalpies by 0.03 eV per atom and volumes by 1% on average. Its competing phases and elements may have used one too. Put on one zero, their energies agreed within 0.13 meV per atom in nine of ten, but about one magnetic run in fifty ended in another state."}, "notes": ["The hull is built from a list of measured and predicted phases of these elements, in the same method. Most of those were relaxed by a learned potential and then loosely by DFT, which in a few left the potential's cell as it was.", "The energies of the metals with a U, and of O₂, F₂ and Cl₂, each have a shift that is fitted to measured formation enthalpies.", "In our tests on fluorides of Cr and Co, the method favoured the metal's higher valence by about 0.2 eV per metal atom, which bears on the energy above the hull.", "The formation energy is relative to Mn's fitted energy, Ti's fitted energy and F₂'s fitted energy.", "Its gap is called direct or indirect in the zone of the magnetic cell, which is twice as large as the crystal's primitive cell and folds its bands.", "In our tests on five chlorides and bromides, the gap in r²SCAN with a U was up to 1.5 eV too narrow. We have tested no fluoride, whose gap may be several eV too narrow.", "r²SCAN+U can choose the wrong magnetic order, or give one to a crystal that really has none."], "caution": "Some of these results are doubtful; see the notes after them.", "structure": {"cell": {"a": 7.951}, "sites": [["Mn", "4a", 0, 0, 0], ["Ti", "4b", 0.5, 0.5, 0.5], ["F", "24e", 0.2643, 0, 0]], "relaxed_in": "r²SCAN+U (U = 1.7 eV on Mn and 1.4 eV on Ti)", "before_relaxation": {"source": "a calculated one from the Alexandria database", "space_group": "Fm-3m", "cell": {"a": 8.034}, "sites": [["Mn", "4a", 0, 0, 0], ["Ti", "4b", 0.5, 0.5, 0.5], ["F", "24e", 0.2647, 0, 0]]}}, "values": {"formation_energy_eV_per_atom": -3.407, "energy_above_hull_meV_per_atom": 5, "band_gap_eV": 2.84, "gap_is_direct": false, "least_direct_gap_eV": 2.86, "density_g_per_cm3": 2.87, "volume_Å3_per_atom": 15.71, "magnetic_order": "antiferromagnetic", "kind_of_order_is_decided_in_this_method": true, "net_moment_μB_per_formula_unit": 0.0, "dimensions_of_bonding": 3, "is_polar": false, "nearest_neighbours_Å": {"Ti–F": 1.87, "Mn–F": 2.1}, "neighbours": {"Mn": "6 F at 2.10 Å [MnF₆ octahedron]", "Ti": "6 F at 1.87 Å [TiF₆ octahedron]", "F": "1 Ti at 1.87 Å and 1 Mn at 2.10 Å (Ti–F–Mn 180°)"}, "shortest_distances_of_other_pairs_Å": {"Mn–Ti": 3.98}, "lowest_mixture_of_other_formulas": [{"formula": "TiF4", "space_group": "Pnma", "share_of_atoms": 0.625, "formation_energy_eV_per_atom": -3.579, "structure_is_from": "the Materials Project"}, {"formula": "MnF2", "space_group": "P4_2/mnm", "share_of_atoms": 0.375, "formation_energy_eV_per_atom": -2.953, "structure_is_from": "the Materials Project"}], "energy_above_that_mixture_meV_per_atom": -62}, "measured": ["Measured on MnTiF6 (VF3 type, R-3c): density 3.09 g/cm³ (powder, X-ray density)."], "notes_on_the_results": {"notes": ["A learned potential took the relaxation's first steps, and DFT finished it. Its relaxation looked for no distortion of lower symmetry, except any that an order of spins or orbitals brings. A separate calculation of its harmonic phonons, in the same method, gave an imaginary mode. That may mean that the crystal would distort at 0 K, but in a metal or a magnet it can also be only an error of that calculation. These values are for the structure as given.", "Through its 6 F, Mn shares corners with 6 Ti. Through its 6 F, Ti shares corners with 6 Mn.", "The crystal lies 5 meV per atom above another structure of this formula, one from our own calculations in space group R-3. That structure has a formation energy of −3.412 eV per atom and 13.9 Å³ per atom, and is listed with 8 atoms in its primitive cell. On its own mesh of k-points, that structure's gap is 2.7 eV in r²SCAN+U (a full calculation may find another magnetic order, and a gap that differs by about 1 eV).", "The relaxed crystal is itself among the listed phases, one built by analogy with a form of MnHfF₆.", "Occupations of the d shells' natural orbitals, out of 1 for each spin, with U = 1.7 eV on Mn and 1.4 eV on Ti: Mn, majority 1.00 × 3, 0.99 × 2 and minority 0.06 × 2, 0.02 × 3; Ti, 0.25 × 2, 0.15 × 3 in both spins."]}, "run_times": {"relaxation_and_ground_state": ["The learned potential PET-OMat, first guess at the structure, which DFT may not use (8 atoms): 12 s on 4 vCPUs (Intel Xeon).", "r²SCAN+U single point, 6 runs (spin-polarised): from 6 s (8 atoms, 4×4×4 k-mesh, light settings) to 16 s (8 atoms, 8×8×8 k-mesh) on 4 vCPUs (AMD EPYC), summing to 64 s.", "r²SCAN+U single point (16 atoms, 256 k-points, spin-polarised): 11 s on 16 vCPUs (AMD EPYC).", "r²SCAN+U relaxation (8 atoms, 4×4×4 k-mesh, spin-polarised, 4 steps): 13 s on 4 vCPUs (AMD EPYC).", "r²SCAN+U single point with band energies, 2 runs (16 atoms, 256 k-points, spin-polarised): 12 s (bands at 31 k-points) and 15 s (bands at 46 k-points) on 16 vCPUs (AMD EPYC).", "Together these used 16 vCPU-minutes."]}}